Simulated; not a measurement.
{"formula": "C10H24Cl2GeP2", "space_group": "C2/c", "property": "Bader charges", "method": {"name": "r²SCAN+rVV10, with Bader's analysis of the density", "program": "our DFT code", "known_error": "In our tests on over 100 crystals, our DFT code's and VASP's mean charges of an element differed by 0.01 e in the median, and by about 0.3 e at most, in perchlorates, where our DFT code's match a calculation with all the electrons."}, "notes": ["Sites are numbered by element in the order of the structure's list, and are given only where an element's atoms differ by 0.05 e or more.", "A Bader charge is not an oxidation state: in a salt it's usually smaller, and in an alloy it also counts how the atoms share the space.", "Our own script averages the atoms' charges, and gives any maximum of the density on a bond between two like atoms of a non-metal or metalloid to those atoms.", "The remaining notes are on the crystal's structure and ground state.", "In a crystal of molecules, the gap in r²SCAN+rVV10 was typically 35 to 45% narrower than by G₀W₀ in our tests."], "structure": {"cell": {"a": 12.029, "b": 9.914, "c": 13.452, "beta": 114.04}, "sites": [["Ge", "4e", 0, 0.0073, 0.25], ["C", "8f", -0.001, 0.1818, 0.488], ["C", "8f", 0.0103, 0.348, 0.3101], ["C", "8f", 0.0164, 0.3105, 0.9567], ["C", "8f", 0.218, 0.2267, 0.2079], ["C", "8f", 0.2167, 0.3917, 0.8171], ["P", "8f", 0.0554, 0.1953, 0.1592], ["H", "8f", 0.0045, 0.2874, 0.6284], ["H", "8f", 0.0467, 0.3886, 0.5414], ["H", "8f", 0.0309, 0.4364, 0.17], ["H", "8f", 0.0522, 0.0989, 0.9969], ["H", "8f", 0.0943, 0.1511, 0.5185], ["H", "8f", 0.1073, 0.3488, 0.3642], ["H", "8f", 0.109, 0.3501, 0.9931], ["H", "8f", 0.1192, 0.3715, 0.7855], ["H", "8f", 0.2303, 0.3196, 0.1693], ["H", "8f", 0.2299, 0.4837, 0.7785], ["H", "8f", 0.2518, 0.0901, 0.0957], ["H", "8f", 0.2474, 0.2565, 0.7044], ["Cl", "8f", 0.2094, 0.0424, 0.4104]], "relaxed_in": "r²SCAN+rVV10", "starting_structure": "a measured one from the Crystallography Open Database"}, "values": {"mean_charges_e": {"Ge": 0.75, "C": -0.39, "P": 1.71, "H": 0.05, "Cl": -0.71}, "charges_of_unlike_sites_e": {"C1": -0.64, "C2": -0.61, "C3": -0.03, "C4": -0.64, "C5": -0.02, "H1": 0.01, "H2": 0.03, "H3": 0.07, "H4": 0.06, "H5": 0.08, "H6": 0.08, "H7": 0.04, "H8": 0.01, "H9": 0.07, "H10": 0.02, "H11": 0.05, "H12": 0.06}, "mean_basin_volumes_Å3": {"Ge": 25.4, "C": 10.3, "P": 11.1, "H": 6.2, "Cl": 32.0}}, "ground_state": {"method": "r²SCAN+rVV10", "program": "our DFT code", "energy_above_hull_meV_per_atom": 41, "magnetic_order": "none"}, "run_times": {"this_property": ["Our DFT code, r²SCAN+rVV10 single point with Bader charges (78 atoms, 63 k-points): 36 s on 16 vCPUs (AMD EPYC)."]}}